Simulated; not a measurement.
{"formula": "RbNiAsCl6", "space_group": "P312", "property": "refractive index and optical absorption", "method": {"name": "r²SCAN+U+rVV10 by independent particles, moved to HSE06's gap, without excitons, local fields, phonons or spin–orbit coupling", "program": "dft", "known_error": "We have no test on magnets, and in our tests on 54 other crystals with direct gaps over 1.2 eV, it missed the refractive index measured below the gap by 3% on average."}, "notes": ["In a magnet one shift for all transitions is crude, and those within an ion's own shell, which colour many such crystals, are missing.", "The onsets share the error of HSE06's gap. In our tests on 44 magnetic insulators of 3d metals, HSE06 missed the measured gap, mostly an edge of absorption, by 0.7 eV on average, and was usually too wide.", "Coordinates of k are in the reciprocal axes of the conventional cell.", "The remaining notes are on the crystal's structure and ground state.", "In our tests on five chlorides and bromides, the gap in r²SCAN with a U was up to 1.5 eV too narrow.", "r²SCAN+U+rVV10 can choose the wrong magnetic order, or give one to a crystal that really has none."], "caution": "Some of these results are doubtful; see the notes after them.", "values": {"refractive_index_at_long_wavelengths": 1.9, "electronic_permittivity": 3.61, "refractive_index_at_589_nm": 1.96, "refractive_index_at_589_nm_by_polarisation": {"across c": 1.98, "along c": 1.93}, "birefringence_at_long_wavelengths": 0.046, "birefringence_at_589_nm": 0.055, "abbe_number": 20, "onset_of_direct_absorption_at_1_per_μm_eV": 4.69, "onset_above_band_gap_eV": 0.91, "onset_of_direct_absorption_at_10_per_μm_eV": 4.74, "direct_absorption_at_589_nm_per_μm": 0, "efficiency_of_an_ideal_solar_cell_0.5_μm_thick_by_direct_absorption_percent": 0.1}, "structure": {"cell": {"a": 6.331, "c": 7.313}, "sites": [["Rb", "1a", 0, 0, 0], ["Ni", "1d", "1/3", "2/3", 0.5], ["As", "1f", "2/3", "1/3", 0.5], ["Cl", "6l", 0.0107, 0.3706, 0.6918]], "relaxed_in": "r²SCAN+U+rVV10 (U = 2.4 eV on Ni)", "starting_structure": "a calculated one from the Alexandria database"}, "ground_state": {"method": "r²SCAN+U+rVV10", "program": "dft", "energy_above_hull_meV_per_atom": 75, "magnetic_order": "ferromagnetic", "kind_of_order_is_decided_in_this_method": false}, "notes_on_the_results": {"notes": ["Every transition is moved up by 0.88 eV, which makes the least direct gap 3.81 eV, as in HSE06. The band gap in HSE06 is 3.79 eV, and without phonons nothing is absorbed between the two.", "The transition across r²SCAN+U+rVV10's least direct gap, at a point near k = (0.33, −0.14, 0.44), is weak: its Kane energy 2|p|²/m is 0.01 eV, as a mean over polarisations (0.00 across c and 0.03 along c). The first transition at that point whose mean Kane energy is 1 eV or more lies 1.01 eV higher.", "Direct absorption that is under 1 per μm, but can still matter in a thick piece, begins at the least direct gap of 3.81 eV.", "Some polarisation reaches 1 per μm at 3.82 eV, but from 3.89 to 4.68 eV none does, and only at 4.71 eV do they all. By axis, it is first reached at 4.69 eV across c and 3.82 eV along c. In between, the strongest absorption falls back to 0.00 per μm, at 4.26 eV.", "Up to 11 eV, the mean ε₂, smoothed by 0.1 eV, has peaks of 10 at 5.1 eV, 7.7 at 6.8 eV, 1.4 at 8.0 eV and 2.0 at 9.2 eV.", "A weaker band lies below the main absorption, and the onset at 1 per μm may be either's.", "The remaining notes are on the crystal's structure and ground state.", "The magnetic order is undecided, since the lowest states are too close to rank with confidence."]}, "run_times": {"this_property": ["HSE06 single point with band energies (9 atoms, 48 k-points, bands at 5 k-points, spin-polarised): 54 s on 16 vCPUs (Intel Xeon).", "r²SCAN+U+rVV10 single point with independent-particle optics (9 atoms, 192 k-points, 94 bands, k·p interpolation between the k-points, spin-polarised): 68 s on 16 vCPUs (Intel Xeon).", "r²SCAN+U+rVV10 single point with independent-particle optics (9 atoms, 192 k-points, 1 k-point for the optics, 25 empty bands, spin-polarised): 75 s on 16 vCPUs (Intel Xeon).", "Together these used 53 vCPU-minutes."]}}